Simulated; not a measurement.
{"formula": "Yb7Al5Ge8", "space_group": "C2/m", "property": "electric field gradients and quadrupole couplings", "method": {"name": "r²SCAN", "program": "dft", "known_error": "In our tests on 74 crystals, 83 quadrupole couplings of various elements lay typically 10% from the measured ones, and within 25% four times in five, though small ones can be far off."}, "notes": ["The gradients are for atoms at rest. Vzz is the tensor's principal value of largest size. A coupling is the size of eQVzz/h, for the isotope's tabulated quadrupole moment Q (Stone, IAEA, INDC(NDS)-0833, 2021). A site's number counts its element's sites in the structure's order.", "Spin–orbit coupling is left out, which can move the gradients at and beside Yb. In our tests it moved some heavy elements' by next to nothing, and Bi's in Bi₂Se₃ by over half.", "The remaining notes are on the crystal's structure and ground state.", "r²SCAN binds trivalent Yb too weakly, by about 0.6 eV for each Yb atom beyond its usual error, and divalent YbCl₂ by 0.4, in our tests against measurement. It also puts Yb's filled 4f levels too high, which narrows the gap of a compound of divalent Yb or closes it."], "caution": "Some of these results are doubtful; see the notes after them.", "values": {"sites": {"Yb1": {"Vzz_1e21_V_per_m2": null}, "Yb2": {"Vzz_1e21_V_per_m2": null}, "Yb3": {"Vzz_1e21_V_per_m2": null}, "Yb4": {"Vzz_1e21_V_per_m2": null}, "Al1": {"Vzz_1e21_V_per_m2": -2.19, "asymmetry": 0.72, "Vzz_axis": "along b", "isotope": "27Al", "quadrupole_coupling_size_MHz": 7.76, "highest_NQR_line_MHz": 2.15}, "Al2": {"Vzz_1e21_V_per_m2": 1.05, "asymmetry": 0.66, "Vzz_axis": "along b", "isotope": "27Al", "quadrupole_coupling_size_MHz": 3.73, "highest_NQR_line_MHz": 1.04}, "Al3": {"Vzz_1e21_V_per_m2": 1.85, "asymmetry": 0.1, "Vzz_axis": "towards a neighbouring Ge", "isotope": "27Al", "quadrupole_coupling_size_MHz": 6.55, "highest_NQR_line_MHz": 1.96}, "Ge1": {"Vzz_1e21_V_per_m2": -4.54, "asymmetry": 0.29, "isotope": "73Ge", "quadrupole_coupling_size_MHz": 21.5, "highest_NQR_line_MHz": 3.56}, "Ge2": {"Vzz_1e21_V_per_m2": 4.9, "asymmetry": 0.96, "isotope": "73Ge", "quadrupole_coupling_size_MHz": 23.2, "highest_NQR_line_MHz": 3.56}, "Ge3": {"Vzz_1e21_V_per_m2": -12.3, "asymmetry": 0.37, "isotope": "73Ge", "quadrupole_coupling_size_MHz": 58.3, "highest_NQR_line_MHz": 9.62}, "Ge4": {"Vzz_1e21_V_per_m2": -10.7, "asymmetry": 0.79, "isotope": "73Ge", "quadrupole_coupling_size_MHz": 50.8, "highest_NQR_line_MHz": 8.02}}}, "structure": {"cell": {"a": 15.831, "b": 4.239, "c": 12.631, "beta": 95.74}, "sites": [["Yb", "2a", 0, 0, 0], ["Yb", "4i", 0.018, 0, 0.2999], ["Yb", "4i", 0.1589, 0, 0.5433], ["Yb", "4i", 0.1874, 0, 0.8639], ["Al", "2d", 0, 0.5, 0.5], ["Al", "4i", 0.224, 0, 0.305], ["Al", "4i", 0.3885, 0, 0.8282], ["Ge", "4i", 0.177, 0, 0.1054], ["Ge", "4i", 0.3484, 0, 0.6182], ["Ge", "4i", 0.3871, 0, 0.3164], ["Ge", "4i", 0.4482, 0, 0.139]], "relaxed_in": "r²SCAN", "starting_structure": "a calculated one from the Materials Project"}, "ground_state": {"method": "r²SCAN", "program": "dft", "energy_above_hull_meV_per_atom": 0, "magnetic_order": "none"}, "notes_on_the_results": {"notes": ["In 10²¹ V/m², Vzz comes out as −8.07 (asymmetry 0.60) at Yb1, +3.79 (asymmetry 0.60) at Yb2, +4.35 (asymmetry 0.85) at Yb3 and +7.2 (asymmetry 0.65) at Yb4. That isn't given as a value, since the f shell may be partly filled, and this calculation can't be relied on for which of its orbitals are filled.", "By Löwdin's projections, Al1's p orbital along the axis of Vzz holds 0.81 electrons, and the two across it 0.57 each on average; Al2's p orbital along the axis of Vzz holds 0.61 electrons, and the two across it 0.66 each on average; Al3's p orbital along the axis of Vzz holds 0.57 electrons, and the two across it 0.67 each on average. These counts move charge from anions to cations, so they compare only between sites with like neighbours, and to about 0.03 electron. In our tests such counts followed large changes of a gradient, but not always those of about 10%.", "At Ge1, Ge2, Ge3 and Ge4, a coarser mesh of k-points may change the gradient by up to a quarter, or by 0.04 × 10²¹ V/m² where it is small.", "Where the asymmetry is near 1, Vzz's sign and axis say little.", "The remaining notes are on the crystal's structure and ground state.", "Spin–orbit coupling takes the ground state's density of states at the Fermi level from 0.54 to 2.70 per eV per atom. So large a change may come from a sharp peak, and is then unreliable."]}, "run_times": {"this_property": ["r²SCAN single point with electric field gradients, 2 runs (20 atoms): 66 s (225 k-points) and 2.1 min (480 k-points) on 16 vCPUs (AMD EPYC).", "r²SCAN single point (20 atoms, 225 k-points): 84 s on 16 vCPUs (AMD EPYC).", "Together these used 73 vCPU-minutes."]}}